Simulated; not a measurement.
{"material": "amorphous B₆₀N₃₂Si₈ at 2.116 g/cm³", "nominal_atomic_percent": {"B": 60.0, "N": 32.0, "Si": 8.0}, "how_its_cells_were_made": "Learned potentials (NEPs) cooled 6 melts of about 100 atoms (starting temperature 3300 to 3600 K) at 7.1 to 120 K/ps, at the stated density. Of several coolings of each, the amorphous one of lowest energy was annealed by the learned potential PET-MAD. The amorphous ones were 3 from NEP89 and 1 from the NEP fitted to PBEsol. VASP, in r²SCAN+rVV10 without spin, then relaxed each glass's atoms at 0 K. Springs hindered gas molecules from forming while it was hot. The density is an input. So fast a quench leaves far more dangling bonds than a real film has, and the composition may really crystallise or unmix.", "cell": "Number 1 of 4. One cell's values scatter about the glass's.", "atoms_in_the_cell": {"B": 60, "N": 32, "Si": 8}, "structure": {"method": "A learned potential's quench, last relaxed in r²SCAN+rVV10 by our DFT code.", "cubic_cell_side_angstrom": 10.122, "positions_angstrom": {"B": [[8.03, 3.24, 0.96], [0.54, 8.42, 2.15], [6.36, 4.62, 8.81], [7.96, 2.8, 4.05], [7.68, 3.35, 5.73], [5.77, 3.3, 5.92], [1.49, 1.11, 4.14], [5.3, 4.4, 10.04], [5.31, 0.07, 5.82], [2.72, 5.03, 9.86], [5.15, 4.22, 4.48], [4.43, 7.9, 6.39], [7.79, 0.25, 6.03], [3.64, 4.52, 6.97], [2.17, 5.06, 8.15], [5.09, 2.6, 4.42], [7.94, 5.54, 8.8], [6.7, 8.56, 6.95], [4.04, 5.47, 5.2], [6.56, 4.78, 5.52], [0.63, 2.34, 2.33], [1.82, 9.94, 0.7], [6.29, 5.06, 3.55], [9.02, 3.27, 6.91], [9.39, 9.8, 0.48], [8.24, 4.48, 4.57], [0.04, 9.46, 7.98], [4.18, 5.29, 3.43], [2.82, 0.3, 6.08], [9.12, 1.54, 4.2], [7.81, 3.91, 9.39], [0.63, 1.81, 10.11], [5.59, 8.07, 1.86], [6.92, 6.3, 2.68], [3.07, 8.48, 2.34], [4.2, 6.93, 4.03], [4.34, 9.85, 0.58], [7.49, 3.95, 2.77], [6.47, 2.97, 10.04], [2.35, 2.56, 2.5], [5.53, 1.65, 9.39], [9.14, 4.17, 8.39], [9.4, 3.64, 9.93], [9.43, 5.68, 9.54], [8.13, 8.13, 1.72], [6.6, 2.05, 4.97], [8.57, 9.65, 8.44], [9.74, 2.82, 1.13], [6.49, 3.11, 1.59], [6.23, 2.98, 3.26], [3.9, 1.52, 4.33], [6.82, 9.74, 0.31], [8.15, 6.42, 7.39], [1.69, 7.23, 4.05], [5.36, 6.5, 2.84], [5.57, 4.46, 7.3], [10.03, 6.18, 5.56], [6.21, 6.33, 6.02], [4.43, 3.1, 7.34], [2.33, 8.72, 7.62]], "N": [[9.0, 0.66, 5.39], [1.91, 5.13, 0.94], [4.02, 0.5, 5.35], [7.69, 9.56, 7.26], [2.71, 1.62, 3.52], [0.26, 1.55, 3.5], [0.55, 7.43, 3.18], [3.01, 7.72, 3.61], [6.82, 8.65, 1.31], [8.15, 9.99, 9.8], [9.4, 8.78, 1.48], [8.13, 6.9, 2.44], [3.17, 7.72, 6.99], [3.07, 0.27, 0.14], [1.57, 0.51, 5.42], [1.63, 2.27, 9.17], [0.13, 2.49, 6.85], [5.38, 8.96, 6.57], [9.49, 6.52, 6.83], [0.52, 0.37, 0.23], [4.87, 6.8, 5.49], [1.82, 8.98, 1.76], [6.55, 0.67, 5.43], [4.46, 2.04, 8.42], [1.35, 6.5, 5.28], [1.02, 8.36, 8.11], [9.31, 5.45, 4.52], [7.02, 7.16, 6.81], [4.34, 8.78, 1.63], [4.0, 4.54, 0.33], [5.57, 0.29, 10.09], [2.74, 0.0, 7.53]], "Si": [[0.23, 0.76, 6.47], [2.96, 1.17, 8.78], [2.48, 6.17, 6.54], [0.51, 6.62, 8.22], [0.91, 3.46, 8.09], [0.21, 4.94, 1.12], [3.19, 4.31, 1.91], [9.58, 6.13, 2.96]]}}, "density": {"method": "It's an input.", "g_per_cm3": 2.12}, "pressure": {"method": "The static pressure at that density, in r²SCAN+rVV10 by our DFT code.", "known_error": "It was within 1.5 GPa of VASP's in 19 films. It depends on the quench, and isn't a prediction of a deposited film's stress.", "gpa": -2.7}, "thermal_conductivity": {"method": "Calculated by the harmonic theory of Allen and Feldman, in r²SCAN+rVV10 without spin, by our plane-wave PAW DFT code. That relaxed the cell's atoms again at its volume, to 0.003 eV/Å, and found its force constants by perturbation theory, at 500 eV and the k-point (¼, ¼, ¼). They were interpolated to 4×4×4 wavevectors, with the long-ranged forces of the Born charges. A mode's diffusivity sums its couplings to the others by the heat flux, and we gave that sum's delta function a Gaussian's standard deviation of 2.1 meV, which is four spacings of the lower half of the modes. The modes have Bose–Einstein statistics, and the structure is frozen at every temperature. Anharmonicity, the long free paths of sound waves, any electrons' heat and a film's interfaces are left out.", "known_error": "It failed its check, and can read far too low. For 17 films of silicon nitride, silicon and carbon at room temperature, it gave a median 0.7 of the measured value, and 0.4 to 1.0 for eight in ten. It told them apart no better than one constant does. Hydrogenated silicon came out at a third of the measured value, and a bulk diamond-like carbon at under a tenth. Three carbon films read 0.8 to 1.5 at room temperature, and 0.4 to 0.9 at 100 K.", "cautions": ["Some of these results are doubtful; see the notes after them."], "at_300_k_w_per_m_k": 1.37, "along_x_y_and_z_at_300_k_w_per_m_k": [2.0, 1.05, 1.04], "by_temperature_w_per_m_k": {"100 K": 0.448, "150 K": 0.741, "200 K": 0.993, "250 K": 1.2, "300 K": 1.37, "400 K": 1.61, "500 K": 1.76, "600 K": 1.86}, "notes_on_the_results": {"cautions": ["In this cell, halving or doubling the Gaussian changes the value at 100 K by 13%."]}}, "dielectric_response": {"method": "Perturbation theory in r²SCAN+rVV10 by our DFT code, on a shifted 2×2×2 mesh, with the ions' part from the harmonic modes at Γ. One soft mode can dominate that part in a cell.", "known_error": "These weren't checked against measurements, and defect levels in a quenched cell's gap can inflate them. In 16 cells the electronic constant was a median 7% above that of a method in VASP, and the static one 11%.", "electronic_dielectric_constant": 6.35, "static_dielectric_constant": 9.97, "mean_born_charges_e": {"B": 0.94, "N": -2.45, "Si": 2.78}}, "notes_on_the_results": {"remarks": ["2 of the 6 melts ended with crystallites or stacked layers, and are left out."]}, "run_times": ["r²SCAN+rVV10 relaxation, perturbation theory with a field and Allen–Feldman sums in our DFT code (100 atoms): 539 s on 16 vCPUs (AMD EPYC)."]}